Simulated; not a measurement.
{"what": "The least recoil energy that knocks SiF off a surface, as in sputtering and in the ion step of plasma atomic layer etching", "surface": "Si(100)-(2×1), with one Cl on each dimer atom, then modified (Cl replaced by F: 1 in the cell, or 0.8 per nm²)", "kick": "It's given to the group SiF, led by its Si, along the outward normal. All its atoms get the same velocity, whereas a real collision usually hits one. Of a recoil of the Si alone, only 60% would be the motion of the group as a whole, so its threshold could be quite different.", "series": "Other records change the material, its ending, the modifier, its coverage, the kicked atoms or the angle.", "method": "Born–Oppenheimer molecular dynamics in plane-wave PAW DFT, with r²SCAN in VASP, a cutoff of 400 eV and no dipole correction. It has a shifted 2×2 mesh, Gaussian smearing of 0.08 eV, whose free energy it follows, and the PAW files Cl, F, H and Si.", "search": "The kicked atoms are given one common velocity, and the rest start still, at 0 K. Velocity Verlet moves them on VASP's forces, with no thermostat and a time step that keeps each move under about 0.1 Å. As bonds stretch, the electrons are solved again from spin-polarised starts, and a lower state is taken. A trial near the threshold then goes back to about where that state became the lower. The energy that it still gains is added to the outward motion of the kicked atoms and their ligands. A trial ends once the leading atom has turned back, or has come clear, with whatever it carries, by 2.5 Å more than the covalent radii's sum and at least 4 Å, or by 0.8 Å less once it's over the whole slab and pulled by under 0.2 eV/Å. One that does neither in 1.6 ps or 700 steps, or that nears the slab's next image, counts as not leaving. One that is clear counts as leaving if it has energy to spare. That is its kinetic energy along the normal, less the binding that remains and the numerical drift of the total energy, of which a hot molecule, or one with atoms that weren't kicked, is charged only its rise's share. The binding comes from the slab and the fragment calculated apart, each neutral and as it stands. Kicks are tried until one that takes it off and one that doesn't lie within 6%. That assumes that a stronger kick never does less, which can fail where the atom runs into others or can take them with it. Where that seemed likely, a weaker kick was tried too.", "limits": "This is one site and one direction, and counts only the first flight. What leaves is taken to be neutral, and the electrons stay in their lowest state that was found. Their total spin is free to change, which a real flight may be too quick for, and would then cost more. There are no vibrations, which would spread the threshold, and no spin–orbit coupling, which would lower it for a heavy open-shell atom. It isn't the ion energy at which sputtering begins, since an ion passes on only part of its energy, and that has to be turned outwards.", "check_against_measurements": "Three thresholds in r²SCAN were checked against electron-beam damage. A threshold's largest part is the energy to free an atom, which was checked by 24 elements' cohesive energies, without zero-point or spin–orbit terms. In r²SCAN those are a mean of 0.36 eV (6%) off, and the differences between elements 0.51 eV (25%), of which 94% have the right sign. The three thresholds meet the marks that were set beforehand, but those differences miss theirs, of 20%, so a comparison between elemental solids is rough. Si's own cohesive energy is 4.67 eV, 0.2% over its sublimation enthalpy at 298 K (CODATA, 1989). Its bonds to other elements weren't checked.", "slab": "Cl₇FH₁₆Si₅₆, over 118 Å². The slab was cut from the bulk crystal, with 7 atomic layers and an H-capped back. The lowest 2 layers and their H are held. The modified layer is the lowest, in r²SCAN+rVV10 in our DFT code, of those that learned potentials proposed after 4,230 trial structures. A plasma leaves a layer that is less ordered, and often thicker. Its lattice is r²SCAN+rVV10's, from our DFT code. Its free atoms were relaxed in r²SCAN in VASP, to a largest force of 0.03 eV/Å.", "threshold_in_r²SCAN": {"eV": 7.97, "between_eV": [7.856, 8.288], "found": "where the spare energy vanishes, by interpolation", "the_Si_leaves_just_above_it_as": "SiF", "ratio_to_the_frozen_removal_energy": 1.28}, "the_kicked_atoms": {"about": "In r²SCAN, before the kick. Bonds are judged by distance, up to 1.25 times the covalent radii's sum, but none is counted between a compound's cations, and only one for an H on a non-metal. Bader's charges scatter by about 0.1 e between like atoms, and divide a bond between the host's own atoms unreliably.", "kicked_mass_Da": 47.1, "depth_of_the_Si_under_the_highest_atom_Å": 1.95, "bonds_to_the_rest_Å": {"Si–Si": [2.35, 2.35, 2.42]}, "bonds_within_the_group_Å": {"Si–F": [1.61]}, "Bader_charges_e": {"the_kicked_Si": 0.83, "the_whole_group": -0.02, "mean_of_the_atoms_that_hold_it": {"Si": 0.26}}, "the_slab's_gap_on_these_k_points_eV": 1.53}, "frozen_removal_energy": {"about": "The energy to take the kicked atoms far away with every atom frozen, theirs and the slab's, as single points on the r²SCAN structure. The slab and the free atoms are each neutral, and each the lowest that a few starting spins led to. The other methods start from r²SCAN's electronic states, and only rVV10 has long-range dispersion. Nothing relaxes, so it's more than a desorption energy.", "eV": {"r²SCAN": 6.25, "r²SCAN+rVV10": 6.45, "PBEsol": 6.17, "RPBE": 5.47, "HSE06": 6.3}, "the_methods": "agree that it costs energy", "spread_eV": 0.98, "spread_%_of_r²SCAN's": 15.7, "moments_in_r²SCAN_μB": {"free SiF": 1, "the slab that is left": 1.0}}, "trials_in_r²SCAN": [{"kick_eV": 7.856, "outcome": "SiF comes clear, but would fall back", "after_fs": 217, "steps_calculated": 81, "highest_rise_of_the_group's_centre_Å": 4.26, "kinetic_energy_along_the_normal_eV": 0.06, "binding_that_remains_eV": 0.18, "spare_eV": -0.19, "gained_by_changes_of_spin_state_eV": 0.07, "drift_of_the_total_energy_%_of_the_kick": 1.4}, {"kick_eV": 8.288, "outcome": "SiF leaves", "after_fs": 148, "steps_calculated": 63, "highest_rise_of_the_group's_centre_Å": 4.38, "kinetic_energy_along_the_normal_eV": 0.83, "binding_that_remains_eV": 0.22, "spare_eV": 0.51, "gained_by_changes_of_spin_state_eV": 0.01, "drift_of_the_total_energy_%_of_the_kick": 1.4}, {"kick_eV": 9.054, "outcome": "SiF leaves", "after_fs": 89, "steps_calculated": 48, "highest_rise_of_the_group's_centre_Å": 3.55, "kinetic_energy_along_the_normal_eV": 2.25, "binding_that_remains_eV": 0.39, "spare_eV": 1.74, "gained_by_changes_of_spin_state_eV": 0.03, "drift_of_the_total_energy_%_of_the_kick": 1.3}], "the_slowest_flight_that_left": {"about": "In r²SCAN, after the kick of 8.288 eV. The rise, the kinetic energy and the pull are along the normal, for the centre of mass of the kicked atoms with any ligands that hung on them, less any that have broken away. Their moment is that within the PAW spheres, which hold only part of it.", "columns": ["fs", "rise_Å", "kinetic_energy_eV", "the_cell's_potential_energy_eV", "pull_back_eV_per_Å", "moment_μB"], "rows": [[9.09, 0.52, 7.29, 1.0, 3.51, 0.0], [19.07, 1.02, 5.12, 2.98, 4.77, 0.0], [31.17, 1.51, 3.12, 4.7, 2.34, 0.16], [46.39, 2.01, 2.39, 5.28, 0.87, 0.09], [64.98, 2.56, 1.89, 5.75, 0.99, 0.08], [82.83, 3.03, 1.45, 6.13, 0.75, 0.15], [105.31, 3.54, 1.13, 6.4, 0.5, 0.22], [128.18, 4.01, 0.94, 6.52, 0.37, 0.22]], "hardest_pull_eV_per_Å": 4.81, "at_a_rise_of_Å": 1.18, "as_SiF_comes_clear": {"angle_from_the_normal_deg": 16, "kinetic_energy_of_its_sideways_motion_eV": 0.06, "kinetic_energy_of_its_rotation_and_vibration_eV": 0.16, "kinetic_energy_of_the_slab_eV": 0.62, "largest_move_of_an_atom_of_the_slab_Å": 0.88}}, "tests_of_the_method": {"The frozen removal energy in r²SCAN on a Γ-centred 3×3 mesh": {"eV": 6.25, "difference_eV": 0.0, "difference_%": 0.0}}, "structure": {"about": "In Å, with atoms counted from 0.", "cell": [[10.872, 0.0, 0.0], [0.0, 10.872, 0.0], [0.0, 0.0, 24.9]], "symbols": ["Si", "Si", "Si", "Si", "Si", "Si", "Si", "Si", "Si", "Si", "Si", "Si", "Si", "Si", "Si", "Si", "H", "H", "H", "H", "H", "H", "H", "H", "H", "H", "H", "H", "H", "H", "H", "H", "Si", "Si", "Si", "Si", "Si", "Si", "Si", "Si", "Si", "Si", "Si", "Si", "Si", "Si", "Si", "Si", "Si", "Si", "Si", "Si", "Si", "Si", "Si", "Si", "Si", "Si", "Si", "Si", "Si", "Si", "Si", "Si", "Si", "Si", "Si", "Si", "Si", "Si", "Si", "Si", "Cl", "Cl", "Cl", "Cl", "Cl", "Cl", "Cl", "F"], "positions": [[5.436, 5.436, 2.927], [8.154, 8.154, 2.927], [5.436, 0.0, 2.927], [8.154, 2.718, 2.927], [0.0, 5.436, 2.927], [2.718, 8.154, 2.927], [0.0, 0.0, 2.927], [2.718, 2.718, 2.927], [9.513, 6.795, 4.286], [1.359, 9.513, 4.286], [9.513, 1.359, 4.286], [1.359, 4.077, 4.286], [4.077, 6.795, 4.286], [6.795, 9.513, 4.286], [4.077, 1.359, 4.286], [6.795, 4.077, 4.286], [4.63, 4.63, 2.004], [6.241, 6.241, 2.004], [7.348, 7.348, 2.004], [8.959, 8.959, 2.004], [4.632, 10.068, 2.0], [6.24, 0.804, 2.0], [7.35, 1.914, 2.0], [8.958, 3.522, 2.0], [0.804, 6.24, 2.0], [10.068, 4.632, 2.0], [3.522, 8.958, 2.0], [1.914, 7.35, 2.0], [0.805, 0.805, 2.004], [10.066, 10.066, 2.004], [1.913, 1.913, 2.004], [3.523, 3.523, 2.004], [8.177, 5.413, 5.643], [0.02, 8.132, 5.644], [8.132, 0.021, 5.642], [10.85, 2.739, 5.642], [2.696, 5.457, 5.642], [5.415, 8.175, 5.642], [2.739, 10.851, 5.643], [5.457, 2.698, 5.644], [1.358, 6.793, 7.076], [4.077, 9.513, 7.075], [1.358, 1.36, 6.924], [4.077, 4.079, 6.926], [6.796, 6.794, 6.921], [9.51, 9.512, 6.926], [6.797, 1.36, 7.076], [9.514, 4.075, 7.078], [0.002, 5.433, 8.478], [2.717, 8.152, 8.469], [-0.002, 0.001, 8.247], [2.717, 2.72, 8.246], [5.44, 5.438, 8.247], [8.152, 8.15, 8.247], [5.437, 0.001, 8.47], [8.157, 2.716, 8.477], [4.142, 6.731, 9.725], [6.858, 9.448, 9.724], [4.013, 1.425, 9.72], [6.732, 4.142, 9.727], [9.447, 6.857, 9.727], [1.293, 9.576, 9.721], [9.581, 1.292, 9.735], [1.426, 4.008, 9.734], [3.228, 4.934, 10.938], [5.942, 7.648, 10.933], [2.225, 0.493, 10.935], [4.935, 3.219, 10.937], [7.651, 5.938, 10.942], [10.37, 8.654, 10.937], [8.656, 10.362, 10.938], [0.512, 2.206, 10.947], [2.763, 5.455, 12.874], [2.754, -0.035, 12.852], [8.137, 5.452, 12.883], [5.43, 2.721, 12.871], [10.868, 8.159, 12.871], [8.134, 10.827, 12.874], [0.02, 2.698, 12.884], [5.551, 8.04, 12.446]], "held_atoms": [0, 1, 2, 3, 4, 5, 6, 7, 8, 9, 10, 11, 12, 13, 14, 15, 16, 17, 18, 19, 20, 21, 22, 23, 24, 25, 26, 27, 28, 29, 30, 31], "kicked_atoms": [65, 79], "direction_of_the_kick": [0, 0, 1], "moves_of_over_0.2_Å_by_the_end_of_the_trial_at_8.288_eV": {"Si 56": [0.31, 0.42, 0.01], "Si 57": [-0.42, -0.31, 0.01], "Si 59": [0.12, 0.1, 0.24], "Si 60": [-0.09, -0.12, 0.24], "Si 62": [-0.16, -0.09, 0.11], "Si 63": [0.09, 0.16, 0.11], "Si 64": [0.19, 0.29, 0.08], "Si 65": [-0.24, 0.24, 4.61], "Si 68": [0.13, -0.12, 0.54], "Si 70": [-0.29, -0.19, 0.08], "Cl 74": [0.61, -0.61, 0.2], "F 79": [1.12, -1.11, 4.05]}}, "run_times": ["r²SCAN relaxation in VASP (80 atoms): 245 s on 32 vCPUs (AMD EPYC).", "single point in VASP (r²SCAN), 7 runs (78 to 80 atoms): 51 to 568 s each on 32 vCPUs (AMD EPYC, Intel Xeon).", "single points of a free atom or molecule in VASP, in several spin states (r²SCAN), 4 runs (2 atoms): 37 to 61 s each on 16 vCPUs (AMD EPYC, Intel Xeon).", "a leg of a r²SCAN trajectory in VASP, 5 runs (80 atoms): 585 to 4,828 s each on 32 vCPUs (AMD EPYC, Intel Xeon).", "single points in VASP (r²SCAN, r²SCAN+rVV10, PBEsol, RPBE), 2 runs (78 to 80 atoms): 175 to 308 s each on 32 vCPUs (AMD EPYC).", "single points of a free atom or molecule in VASP, in several spin states (r²SCAN, r²SCAN+rVV10, PBEsol, RPBE) (2 atoms): 78 s on 16 vCPUs (AMD EPYC).", "r²SCAN single point in VASP, with Bader's charges by critic2 (80 atoms): 111 s on 32 vCPUs (AMD EPYC).", "single points in VASP (r²SCAN, HSE06), 2 runs (78 to 80 atoms): 1,159 to 2,289 s each on 32 vCPUs (AMD EPYC, Intel Xeon).", "single points of a free atom or molecule in VASP, in several spin states (r²SCAN, HSE06) (2 atoms): 53 s on 16 vCPUs (Intel Xeon)."]}